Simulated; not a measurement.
{"formula": "ScSBr", "space_group": "Pmmn", "property": "spin–orbit splittings at the band edges", "method": {"name": "r²SCAN with spin–orbit coupling", "program": "dft", "known_error": "In our tests on 11 semiconductors with no atom heavier than tellurium, r²SCAN's split-off energies were typically 5% under the measured ones (in Carrier and Wei, arXiv:cond-mat/0403409), while its gaps are usually too narrow, and its spin splittings have had only one test against measurement (Sakano et al., arXiv:1205.3005)."}, "notes": ["The bands, and so the gap, were made self-consistent with spin–orbit coupling, with no atom moved.", "The crystal has an inversion, which with time reversal keeps every level twofold, so no band's spins are split.", "Coordinates of k are in the reciprocal axes of the conventional cell.", "The remaining notes are on the crystal's structure and ground state.", "The gap in r²SCAN+rVV10 is typically 20 to 30% too narrow, by our tests."], "structure": {"origin_choice": 2, "cell": {"a": 3.755, "b": 5.094, "c": 7.941}, "sites": [["Sc", "2a", 0.25, 0.25, 0.1286], ["S", "2b", 0.25, 0.75, 0.093], ["Br", "2b", 0.25, 0.75, 0.6358]], "relaxed_in": "r²SCAN+rVV10", "starting_structure": "a calculated one, made by putting other elements into a structure from the Materials Project or the Crystallography Open Database and relaxing it with the learned potential PET-OMat"}, "values": {"r²SCAN_gap_without_the_coupling_eV": 2.39, "r²SCAN_gap_with_the_coupling_eV": 2.34, "valence_top_at": "Γ", "conduction_bottom_at": "near k = (0.46, 0.08, 0)", "valence_split_off_energy_eV": 0.24, "valence_spin_splitting_meV": 0, "valence_spin_splitting_coefficient_α_eV_Å": 0, "conduction_spin_splitting_meV": 0, "conduction_spin_splitting_coefficient_α_eV_Å": 0}, "ground_state": {"method": "r²SCAN+rVV10", "program": "dft", "energy_above_hull_meV_per_atom": 0, "magnetic_order": "none"}, "notes_on_the_results": {"notes": ["Without the coupling, the valence edge at Γ has three levels within 285 meV. With it, the second pair of levels there lies 110 meV lower than the first, and the third 391 meV lower. That fits one threefold level which the crystal field has split, with a split-off energy of 238 meV, though the levels' orbitals weren't examined.", "Without the coupling, the conduction edge isn't a threefold level that lies clear of the other bands, so it gets no split-off energy."]}, "run_times": {"this_property": ["r²SCAN single point, 2 runs (6 atoms): 3 s (60 k-points) and 5 s (240 k-points) on 4 vCPUs (AMD EPYC).", "r²SCAN single point with band energies, 4 runs (6 atoms, 60 k-points): from 3 s (bands at 15 k-points) to 4 s (bands at 17 k-points) on 4 vCPUs (AMD EPYC), summing to 14 s.", "r²SCAN+SOC single point with band energies (6 atoms, 60 k-points, with a search for the band edges over many further k-points): 8 s on 16 vCPUs (AMD EPYC).", "Together these used 3.6 vCPU-minutes."]}}